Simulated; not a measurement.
{"formula": "As2Te3", "space_group": "C2/m", "property": "relaxed structure and ground state", "method": {"name": "AM05", "program": "VASP 6.6.1", "in_general": "The crystal is relaxed with density functional theory in VASP, a plane-wave PAW code, using AM05, a GGA functional, with spin. DFT starts from a learned potential's guess (PET-MAD or PET-OMat) where that lies near the starting structure, and from the starting structure too where the guess goes far. A few collinear magnetic orders are tried wherever a moment survives, and the relaxation keeps the starting symmetry unless such an order lowers it. All this is at 0 K, for perfectly ordered crystals, without zero-point energy, spin–orbit coupling, a Hubbard U or long-range dispersion forces. VASP gives the energies, forces and stresses, and our own optimiser moves the atoms and the cell, with the stress corrected for the finite cutoff.", "caveats": ["Spin–orbit coupling, which is left out, may narrow or close this gap. In our tests on 257 tellurides, pooled over methods from PBE and r²SCAN to hybrids and G₀W₀, it took 0.2 eV off the gap in the median, and up to 0.6."]}, "values": {"volume_Å3_per_atom": 28.38, "density_g_per_cm3": 6.23, "formation_energy_eV_per_atom": -0.018, "band_gap_eV": 0.4, "least_direct_gap_eV": 0.51, "magnetic_order": "none"}, "structure": {"cell": {"a": 14.471, "b": 4.016, "c": 9.812, "beta": 95.43}, "sites": [["As", "4i", 0.12, 0, 0.4462], ["As", "4i", 0.2977, 0, 0.8584], ["Te", "4i", 0.1266, 0, 0.9653], ["Te", "4i", 0.2811, 0, 0.3379], ["Te", "4i", 0.4642, 0, 0.7117]], "relaxed_in": "AM05", "starting_structure": "a measured one from the Crystallography Open Database", "before_relaxation": {"space_group": "C2/m", "cell": {"a": 14.337, "b": 4.015, "c": 9.887, "beta": 95.06}, "sites": [["As", "4i", 0.1129, 0, 0.4404], ["As", "4i", 0.299, 0, 0.8592], ["Te", "4i", 0.1253, 0, 0.9637], ["Te", "4i", 0.278, 0, 0.3406], ["Te", "4i", 0.4711, 0, 0.7116]]}}, "measured": ["Measured at 300 K: a = 14.337 Å, b = 4.015 Å, c = 9.887 Å and β = 95.06° (Morin et al., Inorganic Chemistry 54, 9936, 2015; COD 9017478). The relaxed volume is 0.1% larger. In the measured cell, the relaxed fractional coordinates put every atom within 0.12 Å of its measured place."], "notes_on_the_results": {"notes": ["Relaxed As₂Te₃: space group C2/m, 10 atoms in the primitive cell, 28.38 Å³ per atom, 6.23 g/cm³", "Neighbours: As1 has 5 Te (1 at 2.65, 2 at 2.75 and 2 at 3.16 Å). As2 has 6 Te at 2.78 to 2.94 Å. Te1 has 3 As (1 at 2.78 and 2 at 2.80 Å). Te2 has 5 As (1 at 2.65, 2 at 2.94 and 2 at 3.16 Å). Te3 has 3 As (2 at 2.75 and 1 at 2.92 Å).", "The strongest bonds, judged by their lengths, form chains, and the shortest contact between those is As–Te at 3.16 Å.", "DFT ends in this structure both from the starting structure and from a learned potential's guess.", "Formation energy: −0.018 eV per atom, from grey As (space group R-3m) and trigonal Te (space group P3_121).", "Magnetism: no moments survive from a start with parallel spins.", "Band gap (AM05): 0.40 eV, indirect, from a point near k = (0.99, 0.18, 0) to the zone-boundary point k = (1, 0, −0.5). The least direct gap is 0.51 eV, at a point near k = (0.02, 0, 0.31). Spin–orbit coupling, which is left out, may narrow or close this gap. In our tests on 257 tellurides, pooled over methods from PBE and r²SCAN to hybrids and G₀W₀, it took 0.2 eV off the gap in the median, and up to 0.6. Here k is in the reciprocal axes of the conventional cell."]}, "run_times": {"this_calculation": ["VASP, AM05 single point, 2 runs (10 atoms, 25 k-points, spin-polarised, light settings): 39 to 43 s each on 16 vCPUs (AMD EPYC).", "The learned potential PET-OMat, finite-difference Hessian to precondition DFT's relaxation, 6 runs (10 atoms): 7 to 10 s each on 4 vCPUs, summing to 52 s.", "VASP, AM05 relaxation, 6 runs (10 atoms): from 61 s (25 k-points, 3 steps) to 7.5 min (36 k-points, 9 steps) on 16 vCPUs (Intel Xeon), summing to 27 min.", "VASP, AM05 single point with band energies (10 atoms, 80 k-points, bands at 366 k-points): 3.6 min on 16 vCPUs (Intel Xeon).", "Together these used 8.6 vCPU-hours."]}}